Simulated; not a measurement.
{"material": "amorphous SiO₂/largely crystalline HfO₂ with an oxide layer of 75% Lu and 25% Sn", "family": "dipole layers between amorphous silica and largely crystalline hafnia", "design": {"dopant": "Sn", "codopant": "Lu", "share": 75}, "added_cations_1e14_per_cm2": {"Lu": 5.44, "Sn": 1.81}, "method": "Learned potentials made this structure. NEP89 quenched the two films, and PET-MAD relaxed them, and then, with every mass set to 25 u, melted the middle of the stack at 5000 K, held it at 3200 K for 4.5 ps, cooled it to 1400 K in 9 ps and then to 100 K, and relaxed it. r²SCAN at 500 eV (PAW, Γ point, dipole correction) then relaxed it for up to 12 steps, towards 0.12 eV/Å. Atoms tagged 0 stayed where the potentials put them, and those tagged 2 moved as one body. The undoped stacks' and crystalline oxides' values were calculated beforehand in the DFT code, with the same PAW files. A threshold shift is the vacuum step of a blank, which is the same stack with a layer of HfO₂, less this stack's.", "check_against_measurements": "This method missed its check: for six elements, differences between mean shifts were 0.32 V off, where 0.25 was allowed and predicting no change gives 0.44. That supports a large change's direction, and not its size. The other quantities are unchecked. No measured shift was compared for Lu. No measured shift was compared for Sn.", "limits": "There is no silicon channel, gate metal or fixed charge, and the layer was put at the interface by hand. The potentials have no explicit long-range electrostatics. PET-MAD's energies favour large dipoles more than r²SCAN's do, so it probably exaggerates differences between layers. The slab's free faces can set its gap. The melt's height is fixed by an assumed volume for each oxide, which the added thickness mostly repeats.", "note": "This is one small glass. Its step scatters from glass to glass by 0.6 to 1.2 V, depending on the layer, so only the mean of many is a prediction. A state's shares are as the DFT code divides it among the atoms, and another division would give other shares.", "zero_of_the_shifts": "The blank only adds HfO₂ to HfO₂, which should shift nothing, yet its vacuum step lies 0.26 ± 0.05 V from that of the stack with no layer, for an unknown cause. So the zero of these shifts is unsure by about that much, and those from the blank were mostly more negative than the measured ones.", "threshold_shift_of_all_cells_V": {"mean": -0.332, "standard_error": 0.072, "cells": 120, "mean_from_the_stack_with_no_layer": -0.061}, "r2SCAN": {"vacuum_step_hafnia_less_silica_eV": -1.101, "slab_gap_eV": 2.275, "highest_filled_state_shares": {"Si": 0.0, "O": 0.91, "Hf": 0.03, "Lu": 0.06, "Sn": 0.0}, "lowest_empty_state_shares": {"Si": 0.03, "O": 0.51, "Hf": 0.01, "Lu": 0.03, "Sn": 0.42}, "threshold_shift_V": -1.041, "largest_force_left_eV_per_angstrom": 1.358, "dopants": {"Lu": {"effective_coordination_number": 5.39, "oxygen_bond_angstrom": 2.225, "share_of_its_oxygens_on_Si": 0.65, "share_of_its_oxygens_on_Hf": 0.35}, "Sn": {"effective_coordination_number": 5.17, "oxygen_bond_angstrom": 2.07, "share_of_its_oxygens_on_Si": 0.5, "share_of_its_oxygens_on_Hf": 0.3}}, "Si_O_Si_bridges": 38, "oxygens_on_one_Si": 20, "O_O_bonds": 0}, "structure_from_the_learned_potentials": {"cell_angstrom": [10.5, 10.5, 29.0], "elements": "Si Si O O O Si O Si Si O O Si O O Si O O O O O O Si O O Si Si Si Si O O O Si O O O O Si O Si O O O O O Si O O O Si O O Si O Si O O Si O O O Si O Si O O O O O Si O Si O Hf O Hf O O O O O O O O O Hf Hf Hf Hf O O O O O O O Hf Hf Hf O O O O O Hf Hf O O O O Hf O Hf O O O Hf O Hf Hf O Hf O O Hf O O O O Hf Hf Hf O Hf O O O O O Hf O Hf O O O Lu Lu O Lu Lu O O O Lu O O O Sn O O O O O O Sn Lu", "tags": "110100111011100001001011010000100110001000000011011111000101111100111011111111111121212121222112112221222221222212122122121212212121112121111222111111111111111111111", "positions_angstrom": [[6.082, 4.424, 15.137], [5.688, 7.487, 9.5], [6.332, 1.3, 5.147], [1.838, 2.542, 13.814], [5.314, 8.679, 8.354], [4.929, 1.329, 6.001], [0.963, 3.482, 11.521], [7.512, 2.605, 9.833], [0.585, 9.137, 11.865], [9.841, 3.925, 6.874], [7.786, 2.664, 11.439], [1.028, 0.847, 16.669], [5.851, 2.417, 9.782], [1.359, 10.039, 5.394], [8.41, 9.022, 7.341], [3.289, 8.158, 5.574], [5.456, 6.79, 6.37], [5.823, 3.527, 16.521], [3.045, 9.826, 7.587], [9.927, 9.384, 6.912], [4.374, 6.57, 9.946], [8.284, 3.799, 7.336], [3.07, 2.603, 10.059], [10.423, 9.119, 13.392], [10.483, 0.13, 6.039], [10.366, 5.412, 15.299], [7.74, 1.018, 5.921], [6.879, 6.454, 7.065], [4.402, 2.863, 6.081], [0.426, 1.409, 6.909], [1.843, 10.191, 12.189], [3.821, 6.833, 6.353], [3.861, 0.31, 5.31], [5.87, 5.993, 15.461], [9.258, 1.503, 13.238], [8.003, 7.577, 6.736], [0.567, 2.962, 7.3], [3.082, 6.84, 7.831], [1.665, 3.492, 10.059], [7.867, 2.301, 6.908], [8.279, 9.181, 8.933], [9.19, 0.723, 5.168], [6.716, 6.516, 8.684], [3.444, 5.372, 5.726], [4.472, 10.071, 8.36], [1.948, 3.514, 6.726], [6.644, 1.16, 13.449], [4.276, 0.23, 9.829], [2.856, 9.693, 5.956], [10.459, 4.35, 13.967], [8.389, 1.256, 9.38], [3.338, 5.749, 9.004], [6.257, 8.094, 10.838], [7.886, 1.33, 12.399], [8.104, 3.951, 8.928], [0.556, 2.949, 8.918], [3.469, 4.04, 6.676], [4.912, 9.627, 12.886], [7.447, 10.14, 6.703], [4.248, 10.487, 17.637], [5.084, 0.696, 13.241], [4.536, 1.623, 12.018], [1.382, 3.901, 13.08], [2.082, 5.059, 9.746], [3.98, 4.497, 8.181], [5.157, 0.792, 7.534], [2.363, 5.133, 13.138], [7.786, 10.476, 11.467], [4.44, 1.768, 10.403], [7.414, 4.981, 6.64], [8.668, 10.278, 10.093], [10.116, 9.832, 10.697], [0.496, 6.836, 19.596], [2.303, 0.223, 19.876], [5.874, 3.98, 18.614], [0.214, 7.817, 17.886], [9.34, 2.747, 20.246], [7.581, 5.189, 18.132], [4.24, 2.596, 18.116], [9.346, 0.2, 19.889], [9.266, 6.589, 15.142], [9.289, 8.045, 20.108], [2.342, 9.633, 23.844], [5.865, 2.716, 20.195], [2.34, 2.949, 22.319], [9.353, 4.027, 18.566], [5.84, 8.198, 22.325], [7.574, 1.291, 19.694], [4.091, 6.795, 21.839], [7.507, 7.864, 18.082], [9.342, 9.63, 23.849], [7.59, 9.317, 22.032], [2.34, 1.573, 23.791], [9.326, 5.519, 19.942], [1.243, 6.22, 15.46], [4.093, 0.284, 23.416], [0.578, 1.264, 19.751], [4.005, 2.657, 15.943], [2.341, 6.824, 23.794], [0.591, 9.317, 22.029], [0.594, 6.796, 21.838], [5.691, 0.195, 19.839], [0.59, 4.067, 22.026], [5.841, 2.95, 22.319], [7.592, 0.283, 23.417], [2.338, 4.382, 23.846], [7.589, 6.797, 21.838], [9.035, 9.054, 16.241], [4.09, 1.546, 21.835], [7.591, 5.533, 23.418], [0.593, 1.545, 21.833], [9.341, 2.949, 22.319], [5.906, 5.504, 19.992], [5.842, 4.378, 23.848], [4.706, 3.89, 14.4], [4.09, 5.533, 23.42], [7.592, 1.545, 21.834], [7.588, 6.582, 19.684], [0.592, 5.533, 23.417], [9.341, 6.82, 23.792], [2.273, 3.727, 18.214], [4.091, 4.067, 22.031], [2.372, 2.776, 20.111], [9.341, 8.199, 22.323], [2.329, 7.534, 20.162], [4.094, 9.32, 22.028], [9.341, 1.569, 23.787], [1.712, 10.164, 15.679], [2.342, 8.2, 22.322], [3.958, 1.224, 19.648], [0.592, 0.284, 23.415], [0.424, 0.061, 17.941], [5.815, 9.242, 18.346], [7.524, 10.429, 18.157], [5.84, 9.627, 23.853], [0.924, 5.134, 18.64], [9.342, 4.38, 23.846], [0.413, 2.638, 18.262], [4.175, 6.749, 19.654], [3.819, 4.997, 18.782], [9.245, 9.271, 18.272], [5.842, 1.567, 23.786], [7.592, 4.067, 22.029], [5.838, 6.818, 23.794], [3.17, 8.278, 12.517], [0.785, 0.715, 13.755], [2.285, 1.84, 16.861], [0.318, 8.227, 15.49], [3.482, 5.854, 14.743], [1.342, 7.785, 11.512], [10.352, 1.364, 15.7], [7.439, 3.985, 14.463], [7.436, 7.536, 15.946], [5.876, 8.033, 20.155], [3.018, 8.157, 14.74], [4.298, 0.861, 14.707], [6.326, 7.895, 12.875], [9.824, 4.337, 16.422], [2.928, 4.266, 16.309], [4.361, 7.802, 18.016], [5.814, 8.978, 16.098], [4.594, 6.841, 12.982], [7.694, 2.723, 18.304], [3.882, 9.524, 15.914], [9.083, 2.892, 14.945]]}, "structure_after_r2SCAN": {"cell_angstrom": [10.5, 10.5, 29.0], "elements": "Si Si O O O Si O Si Si O O Si O O Si O O O O O O Si O O Si Si Si Si O O O Si O O O O Si O Si O O O O O Si O O O Si O O Si O Si O O Si O O O Si O Si O O O O O Si O Si O Hf O Hf O O O O O O O O O Hf Hf Hf Hf O O O O O O O Hf Hf Hf O O O O O Hf Hf O O O O Hf O Hf O O O Hf O Hf Hf O Hf O O Hf O O O O Hf Hf Hf O Hf O O O O O Hf O Hf O O O Lu Lu O Lu Lu O O O Lu O O O Sn O O O O O O Sn Lu", "tags": "110100111011100001001011010000100110001000000011011111000101111100111011111111111121212121222112112221222221222212122122121212212121112121111222111111111111111111111", "positions_angstrom": [[6.2, 4.927, 14.216], [5.743, 7.494, 9.536], [6.332, 1.3, 5.147], [2.256, 3.045, 13.726], [5.314, 8.679, 8.354], [4.929, 1.329, 6.001], [1.07, 3.277, 11.478], [7.411, 2.653, 9.689], [0.61, 9.637, 11.506], [9.841, 3.925, 6.874], [7.659, 2.749, 11.268], [1.313, 1.367, 16.142], [5.788, 2.512, 9.485], [1.359, 10.039, 5.394], [8.41, 9.022, 7.341], [3.289, 8.158, 5.574], [5.456, 6.79, 6.37], [5.848, 4.426, 15.779], [3.045, 9.826, 7.587], [9.927, 9.384, 6.912], [4.406, 6.597, 9.922], [8.284, 3.799, 7.336], [3.052, 2.568, 9.805], [10.493, 9.752, 13.021], [10.483, 0.13, 6.039], [10.318, 5.847, 14.616], [7.74, 1.018, 5.921], [6.879, 6.454, 7.065], [4.402, 2.863, 6.081], [0.426, 1.409, 6.909], [1.888, 10.697, 11.73], [3.821, 6.833, 6.353], [3.861, 0.31, 5.31], [6.374, 6.577, 14.203], [9.24, 1.898, 13.123], [8.003, 7.577, 6.736], [0.567, 2.962, 7.3], [3.082, 6.84, 7.831], [1.696, 3.465, 9.964], [7.867, 2.301, 6.908], [8.279, 9.181, 8.933], [9.19, 0.723, 5.168], [6.716, 6.516, 8.684], [3.444, 5.372, 5.726], [4.472, 10.071, 8.36], [1.948, 3.514, 6.726], [6.717, 1.367, 13.344], [4.292, 0.232, 9.835], [2.856, 9.693, 5.956], [10.496, 4.544, 13.578], [8.208, 1.291, 9.22], [3.358, 5.756, 9.0], [6.39, 8.09, 10.899], [7.941, 1.523, 12.277], [8.104, 3.951, 8.928], [0.556, 2.949, 8.918], [3.469, 4.04, 6.676], [5.05, 9.983, 12.429], [7.447, 10.14, 6.703], [4.667, 11.199, 16.802], [5.186, 1.013, 12.95], [4.661, 1.964, 11.768], [1.46, 4.171, 12.834], [2.094, 5.046, 9.738], [3.98, 4.497, 8.181], [5.157, 0.792, 7.534], [2.234, 5.486, 12.527], [7.908, 10.594, 11.437], [4.456, 1.862, 10.176], [7.414, 4.981, 6.64], [8.62, 10.411, 9.96], [10.182, 10.268, 10.332], [0.602, 7.628, 18.969], [2.496, 1.053, 19.216], [5.932, 4.845, 17.852], [0.317, 8.551, 17.242], [9.356, 3.605, 19.564], [7.648, 6.222, 17.313], [4.396, 3.404, 17.477], [9.431, 1.062, 19.244], [9.301, 7.088, 14.414], [9.416, 8.892, 19.439], [2.441, 10.535, 23.167], [6.05, 3.645, 19.467], [2.439, 3.851, 21.641], [9.522, 4.865, 17.944], [5.938, 9.1, 21.647], [7.754, 2.245, 19.013], [4.189, 7.696, 21.161], [7.571, 8.801, 17.545], [9.441, 10.531, 23.172], [7.689, 10.218, 21.354], [2.438, 2.475, 23.114], [9.378, 6.365, 19.273], [1.191, 6.66, 14.848], [4.191, 1.186, 22.739], [0.735, 2.037, 19.123], [4.0, 3.22, 15.239], [2.44, 7.725, 23.116], [0.69, 10.218, 21.351], [0.692, 7.697, 21.16], [5.884, 1.109, 19.264], [0.689, 4.968, 21.348], [5.939, 3.852, 21.641], [7.69, 1.184, 22.74], [2.437, 5.283, 23.168], [7.688, 7.698, 21.161], [9.116, 9.578, 15.659], [4.188, 2.447, 21.157], [7.69, 6.435, 22.74], [0.692, 2.446, 21.156], [9.44, 3.851, 21.641], [5.988, 6.371, 19.244], [5.941, 5.28, 23.17], [4.736, 4.442, 13.65], [4.189, 6.435, 22.742], [7.691, 2.447, 21.157], [7.666, 7.444, 19.066], [0.69, 6.434, 22.739], [9.44, 7.722, 23.114], [2.397, 4.508, 17.576], [4.19, 4.969, 21.353], [2.527, 3.608, 19.467], [9.44, 9.101, 21.645], [2.449, 8.374, 19.427], [4.193, 10.221, 21.35], [9.44, 2.471, 23.11], [1.91, 10.626, 15.255], [2.441, 9.101, 21.644], [4.096, 2.136, 19.088], [0.69, 1.186, 22.737], [0.589, 0.745, 17.442], [6.054, 10.23, 17.857], [7.688, 11.356, 17.422], [5.939, 10.529, 23.175], [1.027, 5.922, 18.011], [9.44, 5.281, 23.168], [0.534, 3.451, 17.692], [4.264, 7.639, 18.92], [3.922, 5.888, 18.015], [9.373, 10.06, 17.646], [5.941, 2.469, 23.108], [7.69, 4.969, 21.351], [5.937, 7.72, 23.116], [3.182, 8.881, 11.873], [0.837, 1.375, 13.211], [2.486, 2.41, 16.462], [0.455, 8.746, 14.931], [3.253, 6.319, 14.084], [1.312, 8.246, 11.2], [10.645, 1.964, 15.224], [7.511, 4.224, 13.689], [7.697, 7.824, 15.612], [5.898, 8.908, 19.485], [3.016, 8.632, 14.216], [4.304, 1.225, 14.284], [5.972, 8.154, 12.914], [9.725, 4.967, 15.87], [2.977, 4.859, 15.677], [4.587, 8.684, 17.149], [5.969, 9.084, 14.709], [4.337, 7.217, 12.457], [7.861, 3.6, 17.458], [3.999, 9.84, 15.475], [8.809, 3.142, 15.02]]}, "run_times": ["melt and quench of 2 cells with the learned potential PET-MAD, 64 runs (165 atoms): 3,863 to 7,156 s each on 4 vCPUs (AMD EPYC).", "r²SCAN relaxation, 128 runs (165 atoms): 141 to 1,082 s each on 16 vCPUs (AMD EPYC, Intel Xeon).", "HSE06 single point, 4 runs (165 atoms): 471 to 678 s each on 16 vCPUs (AMD EPYC)."]}